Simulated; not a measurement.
{"subject": "A step of wet etching: the Si–N bond of Si(NH₂)₃–NHSiH₃, attacked in water by HF with H₃PO₄, with 3 further water molecules", "context": "The cluster is a free molecule that stands for one site of silicon nitride, with no lattice to hold it. The etchant is met in hot phosphoric acid with a fluoride. Clusters and etchants are crossed systematically, so this needn't be a workable etch, and one step's rate isn't a film's etch rate.", "cluster_smiles": "N[Si:1](N)(N)[NH:2][SiH3]", "etchant_smiles": "[FH:3].OP(O)(O)=O", "numbered_atoms": "1 is the centre, 2 leaves it, and 3 or an atom like it attacks. Protons on N, O, S and halogens are free to move, so the names are of the starting forms.", "total_charge": 0, "method": {"search": "A learned potential (OrbMol-v2), with a correction for the solvent that we fitted to DFT, searched at random for the complexes, intermediates and saddles, with protons passing directly or by way of the other molecules. It kept only paths on which the named etchant breaks the named bond, though a water may bind the centre too, and which leave the cluster's other bonds whole. So an attack by another of the molecules, on another bond or on a capping group may be faster. Most of that search ran on a quicker network that we taught to copy the potential, which then refined the lowest. All structures are closed shells, so no path by way of radicals, or of the solid's own electrons and holes, was searched.", "structures_and_vibrations": "B3LYP-D4 in PySCF, in a C-PCM continuum of water with SMD's radii (but at least 2 Å for metals), then converged the lowest candidates, followed each saddle downhill to both its ends by relaxations in short steps, and gave the vibrations, by differences of its forces. Its basis is def2-SVP on H to F, and def2-TZVP on heavier atoms without the main groups' f functions, with diffuse functions on N, chalcogens and halogens. Every structure, vibration and energy here is from DFT or beyond. ", "energies": "Final energies are single points by PySCF, in the def2-TZVPD basis with density fitting, in SMD's continuum of water at 25 °C, with SMD18's radii for Br and I and at least 2 Å for each metal. Elements past Kr have def2's scalar-relativistic core potentials, and there is no other relativity, no spin–orbit coupling and no counterpoise correction. The second continuum is C-PCM, with 1.2 times the van der Waals radii (1.32 Å for H, and at least 2.4 Å for metals) and no surface tensions. The values in a vacuum are on the same structures. There most ions with two or more negative charges don't bind their last electrons, which only the basis holds in. CCSD(T) is a composite estimate of its basis limit in a vacuum, with ωB97M-V's solvation energy added: Hartree–Fock in quadruple zeta, MP2's correlation extrapolated from triple and quadruple zeta (both by PySCF), and Psi4's DLPNO-CCSD(T) less its local MP2 in triple zeta, with its normal cut-offs, but for a tight one on pairs and looser ones on triples. The bases are jun-cc-pV(n+d)Z for H, B to F and Al to Cl, cc-pwCVnZ for the d block, and aug-cc-pwCVnZ less its highest diffuse shell for the heavier p block, with core potentials from Cu on. The d block's outer cores and the heavier p block's d shells are correlated, and other cores are frozen. On 14 small reactions of ours, the local approximation was 0.014 eV (0.6% of their mean size) from canonical CCSD(T) on average, and at most 0.04 eV (3%), and bound every complex a little too weakly.", "charges_and_bond_orders": "Charges, Wiberg's bond orders (both in intrinsic atomic orbitals) and frontier levels are ωB97M-V's in SMD. Atoms are numbered by their lines in that point's own structure, and angles are in degrees.", "free_energies": "A free energy adds to each method's energy the zero-point and thermal terms of a rigid rotor and harmonic oscillator, with Grimme's free-rotor entropy for soft modes, at 1 mol/L. Each state is the lowest arrangement that was found for it, with no symmetry number or entropy of conformers, so values are for one bond. Changes of conformer and of hydrogen bonds, the moves of protons away from an intermediate's centre or within the reactants' and products' complexes, and a metal's uptake of water are all taken to be fast.", "barriers_and_rates": "The barrier is the largest rise in free energy along the path, from the separate reactants, their complex, or any intermediate that is reached before that rise's top. B3LYP-D4, with estimated thermal terms, judges which minima off the path are so reached. But where such a minimum seemed deep enough to raise the barrier, and its way in lay within about 30 kJ/mol of that top, ωB97M-V at 25 °C settles it for all methods. Every method's barrier is along the path that is lowest by ωB97M-V, which needn't be its own lowest. Rates are Eyring's, with no tunnelling or recrossing. The continuum is that of pure water at 25 °C at every temperature, which is a rough stand-in for a hot or concentrated bath, and its own entropy is counted in the energy. Bringing molecules together costs a gas's entropy here, so a barrier from the separate reactants probably grows too fast with temperature, by roughly 15 kJ/mol in 100 K, and these rates give no reliable activation energy."}, "known_errors": "These calculations missed their check against measurements, in every method. On 31 measured rates of molecules in water, ωB97M-V's barriers are 13 kJ/mol (17%) off on average, which is over a hundredfold in rate. It orders 49 of 53 clearly different pairs of molecules' rates rightly, but its differences are about as far off as the measured ones are large. Against 19 etch rates of Si, Ge and their compounds, each taken as one site's barrier, it's 27 kJ/mol (30%) off, and orders only 16 of 21 clear pairs rightly, so it doesn't predict selectivities. Its 22 activation energies are 30 kJ/mol (51%) too low on average. No molecule tested an oxidation, fluoride's attack on Si, or any bond of Si or Ge but Si–O, and nothing tested HfO₂, ZrO₂, a low-k film or any III–V compound but AlN. For Si–N bonds, ωB97M-V's barriers are 38 kJ/mol (40%) too low on average against six etch rates of silicon nitride, and they wrongly make it faster than silica in dilute HF. In our own tests, three new searches in place of the one, with an earlier and less thorough way of following them up, moved 102 barriers by 4 kJ/mol (6%) on average, 13 of them by over 10, and by at most 26. Converging and vibrating the structures again in a triple-zeta basis on every atom moved 21 smaller cases' barriers by 1.2 kJ/mol (1.4%) on average, and by at most 4. The forces leave out the grid's response. Adding it, on a finer grid, moved 34 structures' free energies by 0.3 kJ/mol on average (0.4% of a typical barrier), and by at most 3.", "separate_reactants": {"about": "The zero of every level is the cluster alone at 1 mol/L, and the etchant together with its waters at 1 mol/L, each in the continuum. That leaves out the coming together of HF and H₃PO₄ from a dilute bath, whose free energy is +3 kJ/mol by ωB97M-V at 1 mol/L, from three waters round each.", "cluster": {"centre": "Si2", "centre's_charge": 1.74, "centre's_neighbours": [{"atoms": "Si2–N5", "group": "NH(Si), which leaves", "length_ang": 1.733, "bond_order": 0.74, "charge": -1.2, "hydrogen_bonds_accepted": 0}, {"atoms": "Si2–N1", "group": "NH₂", "length_ang": 1.723, "bond_order": 0.79, "charge": -1.05, "hydrogen_bonds_accepted": 0, "angle_from_the_leaving_atom": 103}, {"atoms": "Si2–N3", "group": "NH₂", "length_ang": 1.719, "bond_order": 0.81, "charge": -1.06, "hydrogen_bonds_accepted": 0, "angle_from_the_leaving_atom": 121}, {"atoms": "Si2–N4", "group": "NH₂", "length_ang": 1.72, "bond_order": 0.81, "charge": -1.05, "hydrogen_bonds_accepted": 0, "angle_from_the_leaving_atom": 104}], "highest_filled_eV": -9.282, "lowest_empty_eV": 0.824}, "etchant_with_its_waters": {"molecules": "H₃PO₄ + HF + 3 H₂O", "highest_filled_eV": -11.449}}, "mechanism": "associative: the centre takes a new group, and the bond breaks afterwards", "lowest_path_found": [{"point": "the reactants' complex", "molecules": "Si₂H₁₂N₄²⁺ + H₂PO₄⁻ + F⁻ + 3 H₂O", "free_energy_at_25_C_kJ_per_mol": {"ωB97M-V": -12.0, "PBE0-D3(BJ)": -24.3, "r²SCAN-D4": -24.5, "LC-ωPBE-D3(BJ)": -21.0, "ωB97M-V in C-PCM": 4.7}, "energy_without_thermal_terms_by_ωB97M-V_kJ_per_mol": -88.6, "centre": "Si2", "centre's_charge": 1.8, "centre's_neighbours": [{"atoms": "Si2–N5", "group": "NH(Si), which leaves", "length_ang": 1.677, "bond_order": 0.9, "charge": -1.19, "hydrogen_bonds_accepted": 0}, {"atoms": "Si2–N1", "group": "NH₃", "length_ang": 1.81, "bond_order": 0.6, "charge": -0.82, "hydrogen_bonds_accepted": 0, "angle_from_the_leaving_atom": 114}, {"atoms": "Si2–N3", "group": "NH₃", "length_ang": 1.81, "bond_order": 0.6, "charge": -0.82, "hydrogen_bonds_accepted": 0, "angle_from_the_leaving_atom": 106}, {"atoms": "Si2–N4", "group": "NH₂", "length_ang": 1.672, "bond_order": 0.94, "charge": -1.03, "hydrogen_bonds_accepted": 0, "angle_from_the_leaving_atom": 115}]}, {"point": "saddle 1", "what": "Between the two ends of its descents, Si2–F7 forms.", "unstable_mode_per_cm": "24i", "that_mode_mostly_changes": ["Si2–F7"], "free_energy_at_25_C_kJ_per_mol": {"ωB97M-V": 5.8, "PBE0-D3(BJ)": 3.6, "r²SCAN-D4": -1.4, "LC-ωPBE-D3(BJ)": 2.2, "ωB97M-V in C-PCM": 26.4}, "energy_without_thermal_terms_by_ωB97M-V_kJ_per_mol": -75.7, "centre": "Si2", "centre's_charge": 1.8, "centre's_neighbours": [{"atoms": "Si2–N5", "group": "NH(Si), which leaves", "length_ang": 1.682, "bond_order": 0.89, "charge": -1.17, "hydrogen_bonds_accepted": 0}, {"atoms": "Si2–N1", "group": "NH₃", "length_ang": 1.803, "bond_order": 0.63, "charge": -0.81, "hydrogen_bonds_accepted": 0, "angle_from_the_leaving_atom": 120}, {"atoms": "Si2–N3", "group": "NH₃", "length_ang": 1.837, "bond_order": 0.56, "charge": -0.78, "hydrogen_bonds_accepted": 0, "angle_from_the_leaving_atom": 109}, {"atoms": "Si2–N4", "group": "NH₂", "length_ang": 1.688, "bond_order": 0.9, "charge": -1.04, "hydrogen_bonds_accepted": 0, "angle_from_the_leaving_atom": 110}, {"atoms": "Si2–F7", "group": "F", "length_ang": 2.612, "bond_order": 0.08, "charge": -0.68, "hydrogen_bonds_accepted": 2, "angle_from_the_leaving_atom": 77}]}, {"point": "intermediate 1", "what": "an adduct", "molecules": "Si₂H₁₂N₄F⁺ + H₂PO₄⁻ + 3 H₂O", "free_energy_at_25_C_kJ_per_mol": {"ωB97M-V": -81.9, "PBE0-D3(BJ)": -86.0, "r²SCAN-D4": -91.4, "LC-ωPBE-D3(BJ)": -85.6, "ωB97M-V in C-PCM": -67.4}, "energy_without_thermal_terms_by_ωB97M-V_kJ_per_mol": -176.3, "centre": "Si2", "centre's_charge": 1.8, "centre's_neighbours": [{"atoms": "Si2–N5", "group": "NH(Si), which leaves", "length_ang": 1.716, "bond_order": 0.82, "charge": -1.17, "hydrogen_bonds_accepted": 0}, {"atoms": "Si2–N1", "group": "NH₃", "length_ang": 1.864, "bond_order": 0.54, "charge": -0.79, "hydrogen_bonds_accepted": 0, "angle_from_the_leaving_atom": 116}, {"atoms": "Si2–N3", "group": "NH₂", "length_ang": 1.745, "bond_order": 0.76, "charge": -0.98, "hydrogen_bonds_accepted": 1, "angle_from_the_leaving_atom": 130}, {"atoms": "Si2–N4", "group": "NH₃", "length_ang": 1.957, "bond_order": 0.46, "charge": -0.78, "hydrogen_bonds_accepted": 0, "angle_from_the_leaving_atom": 92}, {"atoms": "Si2–F7", "group": "F", "length_ang": 1.706, "bond_order": 0.49, "charge": -0.63, "hydrogen_bonds_accepted": 0, "angle_from_the_leaving_atom": 92}]}, {"point": "saddle 2", "what": "Between the two ends of its descents, H19 moves from O12 to N3.", "unstable_mode_per_cm": "930i", "that_mode_mostly_changes": ["N3–H19", "O12–H19"], "free_energy_at_25_C_kJ_per_mol": {"ωB97M-V": -73.6, "PBE0-D3(BJ)": -84.1, "r²SCAN-D4": -92.0, "LC-ωPBE-D3(BJ)": -81.9, "ωB97M-V in C-PCM": -55.7}, "energy_without_thermal_terms_by_ωB97M-V_kJ_per_mol": -162.0, "note": "By ωB97M-V, with the thermal terms, it lies under a neighbouring minimum, and so is no barrier from that side.", "centre": "Si2", "centre's_charge": 1.81, "centre's_neighbours": [{"atoms": "Si2–N5", "group": "NH(Si), which leaves", "length_ang": 1.708, "bond_order": 0.85, "charge": -1.17, "hydrogen_bonds_accepted": 0}, {"atoms": "Si2–N1", "group": "NH₃", "length_ang": 1.853, "bond_order": 0.56, "charge": -0.79, "hydrogen_bonds_accepted": 0, "angle_from_the_leaving_atom": 120}, {"atoms": "Si2–N3", "group": "NH₂", "length_ang": 1.789, "bond_order": 0.66, "charge": -0.89, "hydrogen_bonds_accepted": 1, "angle_from_the_leaving_atom": 128}, {"atoms": "Si2–N4", "group": "NH₃", "length_ang": 1.944, "bond_order": 0.48, "charge": -0.79, "hydrogen_bonds_accepted": 0, "angle_from_the_leaving_atom": 92}, {"atoms": "Si2–F7", "group": "F", "length_ang": 1.7, "bond_order": 0.49, "charge": -0.63, "hydrogen_bonds_accepted": 0, "angle_from_the_leaving_atom": 92}], "other_changing_bonds": [{"atoms": "N3–H19", "length_ang": 1.294, "bond_order": 0.42}, {"atoms": "O12–H19", "length_ang": 1.214, "bond_order": 0.42}]}, {"point": "intermediate 2", "what": "an adduct", "molecules": "Si₂H₁₃N₄F²⁺ + HPO₄²⁻ + 3 H₂O", "free_energy_at_25_C_kJ_per_mol": {"ωB97M-V": -70.8, "PBE0-D3(BJ)": -79.2, "r²SCAN-D4": -84.8, "LC-ωPBE-D3(BJ)": -80.7, "ωB97M-V in C-PCM": -47.7}, "energy_without_thermal_terms_by_ωB97M-V_kJ_per_mol": -164.9, "centre": "Si2", "centre's_charge": 1.82, "centre's_neighbours": [{"atoms": "Si2–N5", "group": "NH(Si), which leaves", "length_ang": 1.701, "bond_order": 0.88, "charge": -1.16, "hydrogen_bonds_accepted": 0}, {"atoms": "Si2–N1", "group": "NH₃", "length_ang": 1.842, "bond_order": 0.58, "charge": -0.8, "hydrogen_bonds_accepted": 0, "angle_from_the_leaving_atom": 123}, {"atoms": "Si2–N3", "group": "NH₃", "length_ang": 1.834, "bond_order": 0.59, "charge": -0.8, "hydrogen_bonds_accepted": 0, "angle_from_the_leaving_atom": 125}, {"atoms": "Si2–N4", "group": "NH₃", "length_ang": 1.934, "bond_order": 0.49, "charge": -0.79, "hydrogen_bonds_accepted": 0, "angle_from_the_leaving_atom": 92}, {"atoms": "Si2–F7", "group": "F", "length_ang": 1.694, "bond_order": 0.5, "charge": -0.63, "hydrogen_bonds_accepted": 0, "angle_from_the_leaving_atom": 92}]}, {"point": "saddle 3", "what": "Between the two ends of its descents, Si2–O15 forms and H34 moves from O15 to O12.", "unstable_mode_per_cm": "100i", "that_mode_mostly_changes": ["Si2–O15"], "free_energy_at_25_C_kJ_per_mol": {"ωB97M-V": -46.2, "PBE0-D3(BJ)": -45.8, "r²SCAN-D4": -55.1, "LC-ωPBE-D3(BJ)": -50.5, "ωB97M-V in C-PCM": -21.5}, "energy_without_thermal_terms_by_ωB97M-V_kJ_per_mol": -143.9, "centre": "Si2", "centre's_charge": 1.81, "centre's_neighbours": [{"atoms": "Si2–N5", "group": "NH(Si), which leaves", "length_ang": 1.712, "bond_order": 0.8, "charge": -1.19, "hydrogen_bonds_accepted": 0}, {"atoms": "Si2–N1", "group": "NH₃", "length_ang": 1.886, "bond_order": 0.54, "charge": -0.77, "hydrogen_bonds_accepted": 0, "angle_from_the_leaving_atom": 109}, {"atoms": "Si2–N3", "group": "NH₃", "length_ang": 1.872, "bond_order": 0.56, "charge": -0.77, "hydrogen_bonds_accepted": 0, "angle_from_the_leaving_atom": 109}, {"atoms": "Si2–N4", "group": "NH₃", "length_ang": 1.897, "bond_order": 0.53, "charge": -0.79, "hydrogen_bonds_accepted": 0, "angle_from_the_leaving_atom": 96}, {"atoms": "Si2–F7", "group": "F", "length_ang": 1.67, "bond_order": 0.54, "charge": -0.61, "hydrogen_bonds_accepted": 0, "angle_from_the_leaving_atom": 96}, {"atoms": "Si2–O15", "group": "OH₂", "length_ang": 2.81, "bond_order": 0.09, "charge": -0.81, "hydrogen_bonds_accepted": 0, "angle_from_the_leaving_atom": 172}]}, {"point": "intermediate 3", "what": "an adduct", "molecules": "Si₂H₁₄N₄OF⁺ + H₂PO₄⁻ + 2 H₂O", "free_energy_at_25_C_kJ_per_mol": {"ωB97M-V": -129.1, "PBE0-D3(BJ)": -126.1, "r²SCAN-D4": -134.9, "LC-ωPBE-D3(BJ)": -134.6, "ωB97M-V in C-PCM": -120.9}, "energy_without_thermal_terms_by_ωB97M-V_kJ_per_mol": -225.0, "centre": "Si2", "centre's_charge": 1.78, "centre's_neighbours": [{"atoms": "Si2–N5", "group": "NH(Si), which leaves", "length_ang": 1.777, "bond_order": 0.67, "charge": -1.19, "hydrogen_bonds_accepted": 0}, {"atoms": "Si2–N1", "group": "NH₃", "length_ang": 1.948, "bond_order": 0.46, "charge": -0.76, "hydrogen_bonds_accepted": 0, "angle_from_the_leaving_atom": 93}, {"atoms": "Si2–N3", "group": "NH₃", "length_ang": 1.985, "bond_order": 0.45, "charge": -0.76, "hydrogen_bonds_accepted": 0, "angle_from_the_leaving_atom": 177}, {"atoms": "Si2–N4", "group": "NH₃", "length_ang": 1.975, "bond_order": 0.45, "charge": -0.76, "hydrogen_bonds_accepted": 0, "angle_from_the_leaving_atom": 94}, {"atoms": "Si2–F7", "group": "F", "length_ang": 1.705, "bond_order": 0.5, "charge": -0.65, "hydrogen_bonds_accepted": 0, "angle_from_the_leaving_atom": 92}, {"atoms": "Si2–O15", "group": "OH", "length_ang": 1.74, "bond_order": 0.57, "charge": -0.88, "hydrogen_bonds_accepted": 1, "angle_from_the_leaving_atom": 93}], "imaginary_modes_counted_as_real_per_cm": ["59i"]}, {"point": "saddle 4", "what": "Between the two ends of its descents, H30 moves from O10 to N5.", "unstable_mode_per_cm": "863i", "that_mode_mostly_changes": ["N5–H30", "O10–H30"], "free_energy_at_25_C_kJ_per_mol": {"ωB97M-V": -111.6, "PBE0-D3(BJ)": -114.5, "r²SCAN-D4": -124.6, "LC-ωPBE-D3(BJ)": -124.0, "ωB97M-V in C-PCM": -85.1}, "energy_without_thermal_terms_by_ωB97M-V_kJ_per_mol": -202.9, "centre": "Si2", "centre's_charge": 1.77, "centre's_neighbours": [{"atoms": "Si2–N5", "group": "NH(Si), which leaves", "length_ang": 1.875, "bond_order": 0.57, "charge": -1.07, "hydrogen_bonds_accepted": 1}, {"atoms": "Si2–N1", "group": "NH₃", "length_ang": 1.946, "bond_order": 0.47, "charge": -0.76, "hydrogen_bonds_accepted": 0, "angle_from_the_leaving_atom": 89}, {"atoms": "Si2–N3", "group": "NH₃", "length_ang": 1.95, "bond_order": 0.47, "charge": -0.77, "hydrogen_bonds_accepted": 0, "angle_from_the_leaving_atom": 89}, {"atoms": "Si2–N4", "group": "NH₃", "length_ang": 1.936, "bond_order": 0.48, "charge": -0.77, "hydrogen_bonds_accepted": 0, "angle_from_the_leaving_atom": 91}, {"atoms": "Si2–F7", "group": "F", "length_ang": 1.704, "bond_order": 0.5, "charge": -0.63, "hydrogen_bonds_accepted": 0, "angle_from_the_leaving_atom": 91}, {"atoms": "Si2–O15", "group": "OH", "length_ang": 1.726, "bond_order": 0.62, "charge": -0.95, "hydrogen_bonds_accepted": 0, "angle_from_the_leaving_atom": 176}], "other_changing_bonds": [{"atoms": "N5–H30", "length_ang": 1.36, "bond_order": 0.37}, {"atoms": "O10–H30", "length_ang": 1.168, "bond_order": 0.47}], "other_imaginary_modes_counted_as_real_per_cm": ["35i"]}, {"point": "intermediate 4", "what": "an adduct", "molecules": "Si₂H₁₅N₄OF²⁺ + HPO₄²⁻ + 2 H₂O", "free_energy_at_25_C_kJ_per_mol": {"ωB97M-V": -121.0, "PBE0-D3(BJ)": -123.8, "r²SCAN-D4": -129.8, "LC-ωPBE-D3(BJ)": -133.8, "ωB97M-V in C-PCM": -95.5}, "energy_without_thermal_terms_by_ωB97M-V_kJ_per_mol": -224.0, "centre": "Si2", "centre's_charge": 1.78, "centre's_neighbours": [{"atoms": "Si2–N5", "group": "NH₂(Si), which leaves", "length_ang": 1.939, "bond_order": 0.48, "charge": -0.94, "hydrogen_bonds_accepted": 0}, {"atoms": "Si2–N1", "group": "NH₃", "length_ang": 1.941, "bond_order": 0.49, "charge": -0.77, "hydrogen_bonds_accepted": 0, "angle_from_the_leaving_atom": 87}, {"atoms": "Si2–N3", "group": "NH₃", "length_ang": 1.909, "bond_order": 0.51, "charge": -0.79, "hydrogen_bonds_accepted": 0, "angle_from_the_leaving_atom": 91}, {"atoms": "Si2–N4", "group": "NH₃", "length_ang": 1.945, "bond_order": 0.48, "charge": -0.76, "hydrogen_bonds_accepted": 0, "angle_from_the_leaving_atom": 175}, {"atoms": "Si2–F7", "group": "F", "length_ang": 1.688, "bond_order": 0.52, "charge": -0.64, "hydrogen_bonds_accepted": 0, "angle_from_the_leaving_atom": 90}, {"atoms": "Si2–O15", "group": "OH", "length_ang": 1.713, "bond_order": 0.63, "charge": -0.92, "hydrogen_bonds_accepted": 0, "angle_from_the_leaving_atom": 93}]}, {"point": "saddle 5", "what": "Between the two ends of its descents, Si2–N5 breaks.", "unstable_mode_per_cm": "72i", "that_mode_mostly_changes": ["Si2–N5"], "free_energy_at_25_C_kJ_per_mol": {"ωB97M-V": -78.4, "PBE0-D3(BJ)": -80.4, "r²SCAN-D4": -91.8, "LC-ωPBE-D3(BJ)": -85.0, "ωB97M-V in C-PCM": -54.8}, "energy_without_thermal_terms_by_ωB97M-V_kJ_per_mol": -170.0, "centre": "Si2", "centre's_charge": 1.87, "centre's_neighbours": [{"atoms": "Si2–N5", "group": "NH₂(Si), which leaves", "length_ang": 3.277, "bond_order": 0.04, "charge": -1.03, "hydrogen_bonds_accepted": 0}, {"atoms": "Si2–N1", "group": "NH₃", "length_ang": 1.855, "bond_order": 0.55, "charge": -0.8, "hydrogen_bonds_accepted": 0, "angle_from_the_leaving_atom": 67}, {"atoms": "Si2–N3", "group": "NH₃", "length_ang": 1.918, "bond_order": 0.5, "charge": -0.76, "hydrogen_bonds_accepted": 0, "angle_from_the_leaving_atom": 82}, {"atoms": "Si2–N4", "group": "NH₃", "length_ang": 1.904, "bond_order": 0.51, "charge": -0.78, "hydrogen_bonds_accepted": 0, "angle_from_the_leaving_atom": 84}, {"atoms": "Si2–F7", "group": "F", "length_ang": 1.636, "bond_order": 0.6, "charge": -0.58, "hydrogen_bonds_accepted": 0, "angle_from_the_leaving_atom": 70}, {"atoms": "Si2–O15", "group": "OH", "length_ang": 1.618, "bond_order": 0.81, "charge": -0.93, "hydrogen_bonds_accepted": 1, "angle_from_the_leaving_atom": 175}]}, {"point": "the products' complex", "molecules": "SiH₉N₃OF⁺ + H₂PO₄⁻ + SiH₅N + 2 H₂O", "free_energy_at_25_C_kJ_per_mol": {"ωB97M-V": -127.5, "PBE0-D3(BJ)": -129.9, "r²SCAN-D4": -140.9, "LC-ωPBE-D3(BJ)": -131.2, "ωB97M-V in C-PCM": -116.6}, "energy_without_thermal_terms_by_ωB97M-V_kJ_per_mol": -211.2, "centre": "Si2", "centre's_charge": 1.86, "centre's_neighbours": [{"atoms": "Si2–N5", "group": "NH₂(Si), which leaves", "length_ang": 6.866, "bond_order": 0, "charge": -1.0, "hydrogen_bonds_accepted": 1}, {"atoms": "Si2–N1", "group": "NH₃", "length_ang": 1.948, "bond_order": 0.46, "charge": -0.77, "hydrogen_bonds_accepted": 0}, {"atoms": "Si2–N3", "group": "NH₂", "length_ang": 1.73, "bond_order": 0.77, "charge": -1.02, "hydrogen_bonds_accepted": 1}, {"atoms": "Si2–N4", "group": "NH₃", "length_ang": 1.934, "bond_order": 0.48, "charge": -0.77, "hydrogen_bonds_accepted": 0}, {"atoms": "Si2–F7", "group": "F", "length_ang": 1.642, "bond_order": 0.58, "charge": -0.6, "hydrogen_bonds_accepted": 0}, {"atoms": "Si2–O15", "group": "OH", "length_ang": 1.639, "bond_order": 0.77, "charge": -0.94, "hydrogen_bonds_accepted": 0}]}], "another_path": {"mechanism": "associative: the centre takes a new group, and the bond breaks afterwards", "points": ["the reactants' complex", "saddle 1", "intermediate 1", "saddle 2", "intermediate 2", {"point": "saddle 6", "what": "Between the two ends of its descents, Si2–O15 forms.", "unstable_mode_per_cm": "87i", "that_mode_mostly_changes": ["Si2–O15"], "free_energy_at_25_C_kJ_per_mol": {"ωB97M-V": -50.8, "PBE0-D3(BJ)": -51.0, "r²SCAN-D4": -57.3, "LC-ωPBE-D3(BJ)": -57.5, "ωB97M-V in C-PCM": -27.8}, "energy_without_thermal_terms_by_ωB97M-V_kJ_per_mol": -140.2, "centre": "Si2", "centre's_charge": 1.79, "centre's_neighbours": [{"atoms": "Si2–N5", "group": "NH(Si), which leaves", "length_ang": 1.724, "bond_order": 0.81, "charge": -1.16, "hydrogen_bonds_accepted": 0}, {"atoms": "Si2–N1", "group": "NH₃", "length_ang": 1.843, "bond_order": 0.56, "charge": -0.8, "hydrogen_bonds_accepted": 0, "angle_from_the_leaving_atom": 107}, {"atoms": "Si2–N3", "group": "NH₃", "length_ang": 1.921, "bond_order": 0.51, "charge": -0.78, "hydrogen_bonds_accepted": 0, "angle_from_the_leaving_atom": 92}, {"atoms": "Si2–N4", "group": "NH₃", "length_ang": 1.879, "bond_order": 0.56, "charge": -0.77, "hydrogen_bonds_accepted": 0, "angle_from_the_leaving_atom": 155}, {"atoms": "Si2–F7", "group": "F", "length_ang": 1.682, "bond_order": 0.53, "charge": -0.61, "hydrogen_bonds_accepted": 0, "angle_from_the_leaving_atom": 91}, {"atoms": "Si2–O15", "group": "OH₂", "length_ang": 2.658, "bond_order": 0.1, "charge": -0.76, "hydrogen_bonds_accepted": 0, "angle_from_the_leaving_atom": 80}]}, {"point": "intermediate 5", "what": "an adduct", "molecules": "Si₂H₁₅N₄OF²⁺ + HPO₄²⁻ + 2 H₂O", "free_energy_at_25_C_kJ_per_mol": {"ωB97M-V": -90.3, "PBE0-D3(BJ)": -92.6, "r²SCAN-D4": -102.5, "LC-ωPBE-D3(BJ)": -101.4, "ωB97M-V in C-PCM": -63.8}, "energy_without_thermal_terms_by_ωB97M-V_kJ_per_mol": -181.7, "centre": "Si2", "centre's_charge": 1.77, "centre's_neighbours": [{"atoms": "Si2–N5", "group": "NH(Si), which leaves", "length_ang": 1.769, "bond_order": 0.69, "charge": -1.2, "hydrogen_bonds_accepted": 0}, {"atoms": "Si2–N1", "group": "NH₃", "length_ang": 1.923, "bond_order": 0.49, "charge": -0.77, "hydrogen_bonds_accepted": 0, "angle_from_the_leaving_atom": 96}, {"atoms": "Si2–N3", "group": "NH₃", "length_ang": 1.961, "bond_order": 0.46, "charge": -0.76, "hydrogen_bonds_accepted": 0, "angle_from_the_leaving_atom": 94}, {"atoms": "Si2–N4", "group": "NH₃", "length_ang": 1.946, "bond_order": 0.48, "charge": -0.77, "hydrogen_bonds_accepted": 0, "angle_from_the_leaving_atom": 92}, {"atoms": "Si2–F7", "group": "F", "length_ang": 1.686, "bond_order": 0.51, "charge": -0.62, "hydrogen_bonds_accepted": 0, "angle_from_the_leaving_atom": 92}, {"atoms": "Si2–O15", "group": "OH₂", "length_ang": 1.831, "bond_order": 0.47, "charge": -0.73, "hydrogen_bonds_accepted": 0, "angle_from_the_leaving_atom": 180}]}, {"point": "saddle 7", "what": "Between the two ends of its descents, H35 moves from O15 to O8.", "unstable_mode_per_cm": "477i", "that_mode_mostly_changes": ["O8–H35", "O15–H35"], "free_energy_at_25_C_kJ_per_mol": {"ωB97M-V": -99.2, "PBE0-D3(BJ)": -101.0, "r²SCAN-D4": -112.1, "LC-ωPBE-D3(BJ)": -110.1, "ωB97M-V in C-PCM": -75.8}, "energy_without_thermal_terms_by_ωB97M-V_kJ_per_mol": -182.0, "note": "By ωB97M-V, with the thermal terms, it lies under a neighbouring minimum, and so is no barrier from that side.", "centre": "Si2", "centre's_charge": 1.78, "centre's_neighbours": [{"atoms": "Si2–N5", "group": "NH(Si), which leaves", "length_ang": 1.775, "bond_order": 0.68, "charge": -1.2, "hydrogen_bonds_accepted": 0}, {"atoms": "Si2–N1", "group": "NH₃", "length_ang": 1.929, "bond_order": 0.48, "charge": -0.77, "hydrogen_bonds_accepted": 0, "angle_from_the_leaving_atom": 95}, {"atoms": "Si2–N3", "group": "NH₃", "length_ang": 1.968, "bond_order": 0.45, "charge": -0.76, "hydrogen_bonds_accepted": 0, "angle_from_the_leaving_atom": 93}, {"atoms": "Si2–N4", "group": "NH₃", "length_ang": 1.959, "bond_order": 0.47, "charge": -0.76, "hydrogen_bonds_accepted": 0, "angle_from_the_leaving_atom": 91}, {"atoms": "Si2–F7", "group": "F", "length_ang": 1.692, "bond_order": 0.51, "charge": -0.62, "hydrogen_bonds_accepted": 0, "angle_from_the_leaving_atom": 92}, {"atoms": "Si2–O15", "group": "OH₂", "length_ang": 1.787, "bond_order": 0.52, "charge": -0.78, "hydrogen_bonds_accepted": 0, "angle_from_the_leaving_atom": 179}], "other_changing_bonds": [{"atoms": "O8–H35", "length_ang": 1.237, "bond_order": 0.39}, {"atoms": "O15–H35", "length_ang": 1.166, "bond_order": 0.45}]}, "intermediate 3", "saddle 4", "intermediate 4", "saddle 5", "the products' complex"]}, "other_minima": [{"point": "intermediate 6", "what": "an adduct", "molecules": "Si₂H₁₄PN₄O₄F + 3 H₂O", "free_energy_at_25_C_kJ_per_mol": {"ωB97M-V": -149.3, "PBE0-D3(BJ)": -145.2, "r²SCAN-D4": -152.2, "LC-ωPBE-D3(BJ)": -157.6, "ωB97M-V in C-PCM": -133.9}, "energy_without_thermal_terms_by_ωB97M-V_kJ_per_mol": -249.1, "centre": "Si2", "centre's_charge": 1.78, "centre's_neighbours": [{"atoms": "Si2–N5", "group": "NH(Si), which leaves", "length_ang": 1.772, "bond_order": 0.68, "charge": -1.19, "hydrogen_bonds_accepted": 0}, {"atoms": "Si2–N1", "group": "NH₃", "length_ang": 1.952, "bond_order": 0.46, "charge": -0.76, "hydrogen_bonds_accepted": 0, "angle_from_the_leaving_atom": 95}, {"atoms": "Si2–N3", "group": "NH₃", "length_ang": 1.954, "bond_order": 0.46, "charge": -0.76, "hydrogen_bonds_accepted": 0, "angle_from_the_leaving_atom": 94}, {"atoms": "Si2–N4", "group": "NH₃", "length_ang": 1.984, "bond_order": 0.46, "charge": -0.76, "hydrogen_bonds_accepted": 0, "angle_from_the_leaving_atom": 179}, {"atoms": "Si2–F7", "group": "F", "length_ang": 1.7, "bond_order": 0.5, "charge": -0.65, "hydrogen_bonds_accepted": 0, "angle_from_the_leaving_atom": 93}, {"atoms": "Si2–O12", "group": "O(P)", "length_ang": 1.743, "bond_order": 0.54, "charge": -1.0, "hydrogen_bonds_accepted": 0, "angle_from_the_leaving_atom": 90}]}], "ways_into_side_wells": [{"from": "intermediate 2", "to": "an adduct", "point": "saddle 8", "what": "Between the two ends of its descents, Si2–O12 forms.", "unstable_mode_per_cm": "62i", "that_mode_mostly_changes": ["Si2–O12"], "free_energy_at_25_C_kJ_per_mol": {"ωB97M-V": -44.8, "PBE0-D3(BJ)": -48.2, "LC-ωPBE-D3(BJ)": -53.4, "ωB97M-V in C-PCM": -14.9}, "energy_without_thermal_terms_by_ωB97M-V_kJ_per_mol": -134.9, "centre": "Si2", "centre's_charge": 1.81, "centre's_neighbours": [{"atoms": "Si2–N5", "group": "NH(Si), which leaves", "length_ang": 1.703, "bond_order": 0.81, "charge": -1.19, "hydrogen_bonds_accepted": 0}, {"atoms": "Si2–N1", "group": "NH₃", "length_ang": 1.883, "bond_order": 0.55, "charge": -0.79, "hydrogen_bonds_accepted": 0, "angle_from_the_leaving_atom": 100}, {"atoms": "Si2–N3", "group": "NH₃", "length_ang": 1.869, "bond_order": 0.57, "charge": -0.79, "hydrogen_bonds_accepted": 0, "angle_from_the_leaving_atom": 109}, {"atoms": "Si2–N4", "group": "NH₃", "length_ang": 1.895, "bond_order": 0.53, "charge": -0.76, "hydrogen_bonds_accepted": 0, "angle_from_the_leaving_atom": 107}, {"atoms": "Si2–F7", "group": "F", "length_ang": 1.679, "bond_order": 0.53, "charge": -0.6, "hydrogen_bonds_accepted": 1, "angle_from_the_leaving_atom": 99}, {"atoms": "Si2–O12", "group": "OH(P)", "length_ang": 2.895, "bond_order": 0.06, "charge": -0.89, "hydrogen_bonds_accepted": 0, "angle_from_the_leaving_atom": 173}]}, {"from": "an adduct", "to": "intermediate 6", "point": "saddle 9", "what": "Between the two ends of its descents, H33 moves from O12 to O15 and H34 moves from O15 to O8.", "unstable_mode_per_cm": "703i", "that_mode_mostly_changes": ["O12–H33", "O15–H33"], "free_energy_at_25_C_kJ_per_mol": {"PBE0-D3(BJ)": -66.5, "r²SCAN-D4": -77.7, "LC-ωPBE-D3(BJ)": -74.4, "ωB97M-V in C-PCM": -37.7}, "energy_without_thermal_terms_by_ωB97M-V_kJ_per_mol": -150.1, "centre": "Si2", "centre's_charge": 1.76, "centre's_neighbours": [{"atoms": "Si2–N5", "group": "NH(Si), which leaves", "length_ang": 1.777, "bond_order": 0.68, "charge": -1.2, "hydrogen_bonds_accepted": 0}, {"atoms": "Si2–N1", "group": "NH₃", "length_ang": 1.921, "bond_order": 0.5, "charge": -0.77, "hydrogen_bonds_accepted": 0, "angle_from_the_leaving_atom": 92}, {"atoms": "Si2–N3", "group": "NH₃", "length_ang": 1.927, "bond_order": 0.49, "charge": -0.77, "hydrogen_bonds_accepted": 0, "angle_from_the_leaving_atom": 94}, {"atoms": "Si2–N4", "group": "NH₃", "length_ang": 1.965, "bond_order": 0.46, "charge": -0.75, "hydrogen_bonds_accepted": 0, "angle_from_the_leaving_atom": 93}, {"atoms": "Si2–F7", "group": "F", "length_ang": 1.695, "bond_order": 0.5, "charge": -0.62, "hydrogen_bonds_accepted": 0, "angle_from_the_leaving_atom": 91}, {"atoms": "Si2–O12", "group": "O(P)", "length_ang": 1.823, "bond_order": 0.49, "charge": -0.91, "hydrogen_bonds_accepted": 1, "angle_from_the_leaving_atom": 177}], "other_changing_bonds": [{"atoms": "O8–H34", "length_ang": 1.579, "bond_order": 0.17}, {"atoms": "O12–H33", "length_ang": 1.271, "bond_order": 0.36}, {"atoms": "O15–H33", "length_ang": 1.161, "bond_order": 0.47}, {"atoms": "O15–H34", "length_ang": 1.029, "bond_order": 0.65}]}], "net_reaction": {"about": "That bond's reaction with the neutral reagent, between separate molecules in the continuum with no explicit water, each at 1 mol/L but for water, which is pure. Against eight measured equilibria, ωB97M-V's net reactions are 28 kJ/mol (109%) too favourable for the four in which HF replaces a borate's OH, and 6 (47%) off on average for the rest. Against the NBS tables (Wagman et al., J. Phys. Chem. Ref. Data 11, Suppl. 2, 1982), ωB97M-V in SMD hydrates a lone HF 14 kJ/mol (43%) too weakly, and a water 4 kJ/mol (16%) too strongly, which by itself makes the side with HF too high.", "smiles": "F + N[Si](N)(N)N[SiH3] >> N[SiH3] + N[Si](N)(N)F", "free_energy_at_25_C_kJ_per_mol": {"ωB97M-V": -86.1, "PBE0-D3(BJ)": -81.1, "r²SCAN-D4": -89.2, "LC-ωPBE-D3(BJ)": -81.9, "CCSD(T)": -83.0, "ωB97M-V in C-PCM": -86.6}, "energy_without_thermal_terms_by_ωB97M-V_kJ_per_mol": -73.3}, "other_saddles_or_held_points": {"about": "These are the structures' own B3LYP-D4 energies, with no thermal terms, above the reactants' complex. None is on the paths above.", "list": [{"between": ["intermediate 1", "an adduct"], "is_a_saddle": true, "energy_kJ_per_mol": 2.5, "changing_bonds_ang": ["N–H 1.42", "O–H 1.12"]}, {"between": ["the reactants' complex", "an adduct"], "is_a_saddle": true, "energy_kJ_per_mol": 51.2, "changing_bonds_ang": ["Si–F 2.32", "F–H 1.17", "O–H 1.17"]}]}, "starts_in_the_search": 8430, "doubts": ["Some of these results are doubtful; see the notes after them."], "series": ["Si–NHSiH₃, with NH₂ or OH on the centre, in which what changes is the number of OH groups on the centre", "Si–NHSiH₃, with NH₂ or F on the centre, in which what changes is the number of F groups on the centre", "Si–NHSiH₃, with NH₂ or H on the centre, in which what changes is the number of H groups on the centre", "Si–NHSiH₃, with NH₂ or CH₃ on the centre, in which what changes is the number of CH₃ groups on the centre", "Si–NHSiH₃, with NH₂ or SiH₃ on the centre, in which what changes is the number of SiH₃ groups on the centre", "Si–NHSiH₃, with NH₂ or OSiH₃ on the centre, in which what changes is the number of OSiH₃ groups on the centre", "Si(NH₂)–NHSiH₃, with NH₂ or NHSiH₃ on the centre, in which what changes is the number of NHSiH₃ groups on the centre", "Si(NH₂)₃ bound to N, in which what changes is the group that leaves", "Si(NH₂)₃ bound to SiH₃ through a bridge, in which what changes is the bridge", "Si(NH₂)₃–NHSiH₃ with each etchant"], "structures_ang": {"the separate cluster": ["N -0.501 1.489 0.628", "Si 0.413 0.029 0.599", "N 2.025 0.571 0.354", "N 0.536 -1.035 1.945", "N -0.399 -0.903 -0.616", "Si -1.293 -0.331 -1.976", "H -0.137 2.301 1.121", "H -1.515 1.454 0.710", "H 2.795 -0.093 0.399", "H 2.219 1.297 -0.332", "H -0.263 -1.604 2.216", "H 1.068 -0.753 2.766", "H -0.229 -1.908 -0.598", "H -1.598 -1.494 -2.849", "H -0.539 0.672 -2.774", "H -2.581 0.309 -1.592"], "the reactants' complex": ["N 0.914 -0.878 0.663", "Si 1.263 0.879 0.410", "N 0.216 1.196 -1.032", "N 2.911 0.985 0.149", "N 0.678 1.861 1.637", "Si 1.422 2.362 3.131", "F -2.280 0.396 -0.498", "O -2.039 -1.566 -2.107", "P -1.150 -2.787 -1.595", "O -1.712 -3.360 -0.327", "O -1.293 -3.822 -2.817", "O 0.312 -2.402 -1.573", "O -2.185 2.477 1.178", "O 1.107 -0.391 -3.152", "O -1.721 -1.291 1.523", "H -0.025 -1.016 1.131", "H 1.615 -1.330 1.263", "H -0.793 0.910 -0.872", "H 0.556 0.672 -1.883", "H 3.450 0.240 -0.289", "H 3.399 1.878 0.125", "H -0.311 2.155 1.531", "H 2.028 3.714 3.025", "H 2.485 1.393 3.486", "H 0.380 2.394 4.185", "H -2.338 1.712 0.574", "H -2.154 -0.806 -1.452", "H 0.834 -1.455 -0.220", "H -2.174 -4.226 -2.894", "H 0.206 2.193 -1.282", "H -2.702 2.277 1.972", "H 0.862 -1.215 -2.652", "H 2.073 -0.409 -3.223", "H -2.047 -0.614 0.884", "H -1.787 -2.124 1.000"], "saddle 1": ["N 0.734 -1.072 -0.642", "Si -1.011 -1.126 -1.093", "N -1.966 -1.104 0.476", "N -1.151 -2.658 -1.788", "N -1.645 0.026 -2.142", "Si -2.221 1.667 -1.971", "F -0.631 1.117 0.190", "O -0.572 -1.410 3.010", "P 0.703 -0.390 3.048", "O 1.231 -0.261 4.434", "O 0.101 1.012 2.600", "O 1.594 -0.943 1.960", "O 2.483 0.961 -1.423", "O 3.806 0.226 0.905", "O 1.067 3.046 -0.291", "H 0.956 -1.035 0.393", "H 1.251 -0.240 -1.036", "H -2.276 -0.149 0.698", "H -1.438 -1.414 1.319", "H -0.574 -3.446 -1.498", "H -2.015 -2.968 -2.227", "H -1.765 -0.343 -3.088", "H -1.162 2.698 -2.006", "H -3.072 1.877 -3.173", "H -3.076 1.834 -0.775", "H 2.046 1.791 -1.120", "H -1.234 -1.234 3.700", "H 1.227 -1.897 -1.005", "H -0.198 1.056 1.628", "H -2.798 -1.706 0.410", "H 3.066 0.714 -0.666", "H 4.482 -0.465 0.846", "H 3.032 -0.205 1.349", "H 0.662 3.674 -0.908", "H 0.363 2.366 -0.117"], "intermediate 1": ["N -0.572 0.400 1.222", "Si -0.357 -1.398 0.783", "N 0.961 -1.720 -0.316", "N -1.511 -1.104 -0.770", "N -1.490 -2.480 1.483", "Si -1.365 -3.255 3.031", "F 0.675 -1.514 2.137", "O 1.475 2.677 -2.583", "P 1.164 1.211 -2.530", "O -0.292 0.818 -2.494", "O 1.887 0.442 -3.757", "O 1.954 0.574 -1.302", "O 0.584 3.971 -0.306", "O -1.687 2.322 -0.640", "O 1.891 1.898 1.139", "H 0.348 0.867 1.354", "H -1.050 0.471 2.129", "H 1.774 -2.170 0.104", "H 1.578 -0.312 -0.947", "H -2.434 -0.731 -0.525", "H -1.086 -0.439 -1.451", "H -2.336 -2.707 0.962", "H -1.309 -2.287 4.155", "H -2.588 -4.084 3.191", "H -0.182 -4.146 3.138", "H 0.918 3.601 -1.160", "H -1.096 1.014 0.562", "H -1.686 -1.976 -1.281", "H 1.518 0.672 -4.626", "H 1.052 3.427 0.360", "H 0.743 -2.194 -1.193", "H -1.006 3.004 -0.441", "H -1.283 1.831 -1.393", "H 2.690 1.841 1.684", "H 2.116 1.476 0.281"], "saddle 2": ["N -0.610 0.473 1.226", "Si -0.389 -1.320 0.812", "N 0.989 -1.614 -0.291", "N -1.503 -1.061 -0.761", "N -1.466 -2.474 1.464", "Si -1.316 -3.296 2.990", "F 0.642 -1.423 2.160", "O 1.468 2.641 -2.564", "P 1.161 1.167 -2.485", "O -0.316 0.814 -2.488", "O 1.862 0.410 -3.745", "O 1.903 0.499 -1.284", "O 0.619 3.960 -0.316", "O -1.682 2.356 -0.666", "O 1.894 1.839 1.088", "H 0.317 0.939 1.346", "H -1.081 0.557 2.135", "H 1.786 -2.048 0.182", "H 1.450 -0.526 -0.818", "H -2.438 -0.705 -0.532", "H -1.082 -0.390 -1.446", "H -2.297 -2.723 0.929", "H -1.318 -2.360 4.141", "H -2.499 -4.186 3.104", "H -0.090 -4.127 3.072", "H 0.939 3.570 -1.169", "H -1.135 1.080 0.557", "H -1.654 -1.940 -1.269", "H 1.511 0.702 -4.603", "H 1.077 3.409 0.351", "H 0.769 -2.199 -1.103", "H -0.993 3.028 -0.462", "H -1.274 1.852 -1.412", "H 2.685 1.707 1.630", "H 2.070 1.391 0.225"], "intermediate 2": ["N -1.010 0.888 1.188", "Si -0.663 -0.887 0.839", "N 1.068 -1.156 0.296", "N -1.140 -0.595 -1.013", "N -1.830 -2.112 1.019", "Si -2.182 -3.020 2.467", "F -0.153 -1.037 2.447", "O 0.949 3.092 -1.452", "P 1.690 1.780 -1.644", "O 0.869 0.752 -2.425", "O 3.045 2.088 -2.508", "O 2.252 1.191 -0.346", "O 1.545 -1.846 -2.489", "O -1.634 2.667 -0.920", "O 1.373 2.177 1.961", "H -0.155 1.361 1.581", "H -1.722 0.963 1.926", "H 1.616 -1.645 1.012", "H 1.568 -0.226 0.105", "H -2.074 -0.182 -1.113", "H -0.471 0.019 -1.541", "H -2.408 -2.359 0.217", "H -2.634 -2.149 3.579", "H -3.281 -3.952 2.113", "H -1.016 -3.809 2.934", "H 2.491 -1.972 -2.649", "H -1.329 1.495 0.396", "H -1.166 -1.479 -1.535", "H 2.857 2.517 -3.358", "H 1.395 -0.863 -2.559", "H 1.184 -1.672 -0.599", "H -2.009 3.488 -0.569", "H -0.682 2.884 -1.140", "H 1.795 1.866 1.111", "H 1.862 1.730 2.668"], "saddle 3": ["N -1.311 0.606 1.897", "Si -0.251 -0.718 1.072", "N 1.377 -0.957 0.180", "N -0.954 -0.116 -0.584", "N -1.105 -2.201 1.097", "Si -1.042 -3.429 2.320", "F 0.536 -0.938 2.529", "O 2.083 3.282 -2.745", "P 1.463 2.038 -2.159", "O -0.004 2.213 -1.747", "O 1.460 0.877 -3.344", "O 2.287 1.354 -1.066", "O 0.499 -1.636 -2.588", "O -0.956 3.132 0.559", "O 1.267 1.625 1.390", "H -1.310 1.535 1.424", "H -1.022 0.768 2.867", "H 2.115 -1.268 0.818", "H 1.742 -0.106 -0.326", "H -1.978 -0.051 -0.570", "H -0.602 0.814 -0.938", "H -1.718 -2.415 0.311", "H -1.492 -2.929 3.644", "H -1.950 -4.520 1.887", "H 0.325 -3.985 2.492", "H 0.850 -0.790 -2.951", "H -2.290 0.294 1.933", "H -0.708 -0.781 -1.341", "H 1.051 1.189 -4.167", "H 0.099 -2.094 -3.341", "H 1.276 -1.678 -0.548", "H -1.531 3.905 0.465", "H -0.612 2.912 -0.351", "H 1.730 1.669 0.514", "H 0.677 2.400 1.369"], "intermediate 3": ["N -0.015 2.124 -0.473", "Si 1.169 0.789 0.308", "N 1.026 -0.257 -1.373", "N 2.368 -0.673 0.880", "N 1.404 1.726 1.799", "Si 0.458 1.626 3.221", "F 2.489 1.545 -0.461", "O -2.576 -0.832 -2.823", "P -2.396 -1.480 -1.480", "O -1.182 -2.354 -1.292", "O -3.748 -2.331 -1.245", "O -2.454 -0.384 -0.325", "O -0.856 1.228 -3.156", "O 0.157 -2.759 0.991", "O -0.230 -0.032 0.937", "H -0.835 2.257 0.125", "H -0.369 1.937 -1.424", "H 1.944 -0.531 -1.733", "H 0.568 0.267 -2.135", "H 2.692 -0.490 1.834", "H 3.208 -0.749 0.298", "H 2.172 2.394 1.812", "H -0.972 2.010 3.039", "H 1.034 2.571 4.220", "H 0.450 0.277 3.855", "H -0.687 1.401 -4.093", "H 0.465 3.027 -0.508", "H -0.318 -3.322 1.620", "H -3.749 -2.841 -0.418", "H -1.514 0.484 -3.123", "H 0.464 -1.114 -1.272", "H -0.406 -2.724 0.172", "H 1.919 -1.598 0.893", "H -0.102 -0.977 1.170", "H -1.575 -0.217 0.160"], "saddle 4": ["N -1.777 -0.615 -1.558", "Si -0.166 -1.413 -0.810", "N 1.493 -2.145 -0.094", "N -0.790 -1.164 1.006", "N 0.614 0.292 -0.795", "Si 1.280 0.976 -2.280", "F 0.382 -1.696 -2.399", "O 1.271 3.111 1.371", "P -0.129 2.387 1.788", "O -0.729 2.087 0.365", "O 0.216 1.083 2.489", "O -0.996 3.341 2.551", "O -3.249 1.019 0.380", "O 2.458 -0.318 1.976", "O -0.935 -2.955 -0.717", "H -2.371 -0.084 -0.895", "H -2.371 -1.349 -1.954", "H 1.893 -1.612 0.703", "H 2.217 -2.170 -0.819", "H -1.808 -1.057 1.052", "H -0.397 -0.356 1.531", "H 1.360 0.327 -0.092", "H 1.734 2.353 -1.966", "H 0.206 1.045 -3.296", "H 2.437 0.212 -2.803", "H -3.893 1.623 -0.019", "H -1.571 0.030 -2.327", "H -0.588 -2.000 1.562", "H 1.667 0.229 2.226", "H -0.157 1.252 -0.218", "H 1.365 -3.112 0.218", "H 2.783 -0.697 2.805", "H -2.406 1.530 0.422", "H 1.838 3.307 2.134", "H -0.880 -3.463 -1.538"], "intermediate 4": ["N 0.324 1.325 0.625", "Si -0.009 0.925 -1.245", "N 0.585 -0.859 -0.914", "N 1.829 1.450 -1.607", "N -1.810 0.443 -0.711", "Si -2.977 0.029 -2.024", "F -0.493 2.529 -1.454", "O -0.861 -3.019 2.960", "P -1.212 -1.736 2.243", "O -2.695 -1.246 2.768", "O -1.444 -1.881 0.737", "O -0.249 -0.580 2.553", "O 3.224 -0.344 0.258", "O 2.367 -0.904 2.756", "O -0.288 0.492 -2.879", "H 0.052 0.573 1.313", "H -0.203 2.161 0.896", "H 0.636 -1.386 -1.790", "H -0.057 -1.384 -0.279", "H 2.073 1.247 -2.581", "H 2.526 0.966 -1.016", "H -2.207 1.202 -0.144", "H -2.564 -1.250 -2.626", "H -3.057 1.137 -2.992", "H -4.286 -0.134 -1.348", "H -1.778 -0.391 -0.063", "H 1.302 1.540 0.840", "H 1.969 2.457 -1.477", "H 1.369 -0.805 2.714", "H -2.728 -1.137 3.731", "H 1.528 -0.893 -0.489", "H 2.656 -0.301 3.455", "H 2.974 -0.535 1.202", "H 3.970 -0.928 0.059", "H -0.470 1.237 -3.468"], "saddle 5": ["N 0.687 -0.629 0.227", "Si -0.981 0.129 -0.062", "N -1.323 -1.265 -1.335", "N -0.723 1.152 1.524", "N -1.071 -2.409 2.010", "Si -2.745 -2.499 2.482", "F -2.517 -0.117 0.443", "O 3.051 3.830 0.478", "P 2.240 2.541 -0.120", "O 1.977 1.685 1.118", "O 0.939 3.078 -0.729", "O 3.139 1.868 -1.148", "O 2.275 -0.446 -2.128", "O 0.208 0.558 -3.712", "O -0.829 1.314 -1.153", "H 1.190 -0.847 -0.660", "H 0.635 -1.480 0.798", "H -0.595 -1.348 -2.056", "H -2.202 -1.087 -1.835", "H -1.407 1.914 1.583", "H -0.833 0.600 2.383", "H -0.423 -2.180 2.768", "H -3.557 -2.757 1.271", "H -3.121 -1.211 3.110", "H -3.037 -3.584 3.462", "H 2.663 0.413 -1.779", "H 1.316 0.060 0.706", "H 0.236 1.569 1.546", "H 0.995 0.146 -3.291", "H -0.713 -3.243 1.539", "H -1.424 -2.191 -0.902", "H -0.276 0.915 -2.942", "H 3.027 -0.994 -2.396", "H 3.340 4.446 -0.215", "H -0.139 2.071 -0.984"], "the products' complex": ["N -3.273 -2.388 -1.562", "Si -3.000 -0.587 -0.871", "N -1.863 -1.167 0.297", "N -2.869 1.197 -0.138", "N 3.098 -0.559 2.285", "Si 4.097 0.279 3.447", "F -4.608 -0.553 -0.542", "O 1.059 0.984 1.443", "P 0.993 1.111 -0.144", "O -0.144 2.061 -0.438", "O 2.338 1.441 -0.728", "O 0.633 -0.363 -0.667", "O -1.269 2.188 -2.866", "O 4.313 -0.404 -0.518", "O -2.560 -0.130 -2.382", "H -3.677 -3.031 -0.873", "H -2.403 -2.817 -1.896", "H -1.768 -0.671 1.184", "H -0.252 -0.700 -0.338", "H -3.184 1.247 0.837", "H -1.891 1.559 -0.162", "H 3.554 -0.726 1.377", "H 3.279 0.531 4.657", "H 4.511 1.562 2.831", "H 5.318 -0.469 3.850", "H -0.741 2.201 -2.023", "H -3.913 -2.380 -2.364", "H -3.446 1.866 -0.657", "H 4.090 -1.125 -1.126", "H 2.697 -1.443 2.609", "H -1.777 -2.168 0.470", "H 3.586 0.261 -0.636", "H -0.620 2.055 -3.574", "H 1.821 0.391 1.783", "H -2.128 0.747 -2.566"], "saddle 6": ["N 0.964 0.987 -0.079", "Si -0.561 0.293 -0.847", "N -1.414 0.023 0.853", "N -0.090 -1.525 -0.783", "N -1.597 1.622 -1.212", "Si -1.621 2.552 -2.676", "F 0.044 0.284 -2.417", "O 1.502 -0.297 3.490", "P 1.656 -1.358 2.410", "O 2.534 -0.908 1.242", "O 2.502 -2.608 3.044", "O 0.305 -1.908 1.942", "O 2.731 -2.011 -1.192", "O 0.321 1.938 2.541", "O -2.761 -1.004 -1.581", "H 1.477 1.576 -0.744", "H 1.642 0.272 0.292", "H -0.889 -0.650 1.456", "H -2.358 -0.357 0.724", "H 0.024 -1.876 0.197", "H -0.767 -2.124 -1.260", "H -2.268 1.922 -0.508", "H -2.081 1.771 -3.853", "H -0.292 3.125 -3.003", "H -2.577 3.667 -2.457", "H 3.266 -1.391 -1.709", "H 0.745 1.573 0.755", "H 0.832 -1.683 -1.233", "H 2.067 -3.003 3.817", "H 2.732 -1.643 -0.266", "H -1.507 0.892 1.390", "H 0.771 2.708 2.916", "H 0.769 1.143 2.948", "H -3.280 -0.279 -1.962", "H -2.822 -1.721 -2.233"], "intermediate 5": ["N -1.598 -0.008 1.305", "Si -0.121 -1.034 0.626", "N 1.491 -1.793 -0.193", "N -0.872 -0.834 -1.157", "N -0.892 -2.612 0.834", "Si -0.768 -3.649 2.197", "F 0.613 -1.119 2.142", "O -0.111 1.966 -1.492", "P -1.338 2.883 -1.241", "O -0.984 4.350 -1.193", "O -2.200 2.610 -2.615", "O -2.165 2.379 -0.070", "O 3.221 1.146 0.322", "O 2.446 2.822 -1.685", "O 0.685 0.597 0.416", "H -1.805 0.880 0.784", "H -1.412 0.265 2.275", "H 1.306 -2.722 -0.583", "H 2.219 -1.923 0.518", "H -1.892 -0.945 -1.157", "H -0.681 0.095 -1.573", "H -1.486 -2.965 0.086", "H -1.581 -4.863 1.919", "H 0.626 -4.094 2.478", "H -1.278 -3.043 3.458", "H 3.066 1.828 -0.384", "H -2.459 -0.562 1.326", "H -0.521 -1.534 -1.820", "H -3.002 3.155 -2.657", "H 3.558 1.637 1.087", "H 1.916 -1.230 -0.937", "H 2.493 3.769 -1.483", "H 1.478 2.600 -1.664", "H 1.684 0.722 0.497", "H 0.362 1.227 -0.364"], "saddle 7": ["N -1.593 -0.006 1.277", "Si -0.120 -1.036 0.576", "N 1.453 -1.862 -0.269", "N -0.936 -0.908 -1.201", "N -0.901 -2.606 0.853", "Si -0.737 -3.602 2.240", "F 0.650 -1.102 2.081", "O -0.037 2.035 -1.474", "P -1.305 2.921 -1.236", "O -1.010 4.391 -1.371", "O -2.213 2.454 -2.520", "O -2.023 2.500 0.029", "O 3.233 1.171 0.391", "O 2.527 2.979 -1.552", "O 0.662 0.542 0.273", "H -1.756 0.912 0.800", "H -1.414 0.210 2.262", "H 1.238 -2.790 -0.646", "H 2.189 -2.003 0.431", "H -1.959 -0.960 -1.165", "H -0.711 -0.029 -1.687", "H -1.526 -2.974 0.139", "H -1.568 -4.819 2.027", "H 0.662 -4.052 2.489", "H -1.200 -2.959 3.502", "H 3.095 1.894 -0.274", "H -2.472 -0.530 1.258", "H -0.644 -1.668 -1.824", "H -3.034 2.967 -2.596", "H 3.503 1.621 1.206", "H 1.877 -1.314 -1.025", "H 2.552 3.912 -1.292", "H 1.566 2.744 -1.579", "H 1.637 0.681 0.434", "H 0.316 1.287 -0.555"], "intermediate 6": ["N -1.138 -0.588 -1.832", "Si -1.441 0.115 -0.037", "N -1.690 1.099 1.633", "N -0.825 1.836 -0.807", "N -2.014 -1.425 0.626", "Si -1.080 -2.620 1.420", "F -3.003 0.593 -0.510", "O 2.132 1.133 -0.333", "P 1.542 0.321 0.926", "O 2.463 -0.816 1.285", "O 1.273 1.346 2.001", "O 0.198 -0.293 0.392", "O 2.756 -2.532 -0.778", "O 0.301 3.737 1.214", "O 1.811 -0.566 -2.397", "H -0.140 -0.595 -2.104", "H -1.652 -0.089 -2.564", "H -0.786 1.287 2.091", "H -2.175 1.996 1.533", "H -0.528 2.551 -0.120", "H -1.574 2.263 -1.360", "H 2.697 -1.946 0.026", "H -0.036 -3.252 0.567", "H -0.388 -2.139 2.648", "H -2.008 -3.707 1.844", "H 2.108 0.588 -1.168", "H 3.700 -2.723 -0.886", "H -3.013 -1.607 0.552", "H -1.457 -1.560 -1.865", "H -0.021 1.727 -1.432", "H 0.755 2.916 1.539", "H 0.997 4.260 0.791", "H -2.246 0.532 2.276", "H 2.198 -1.357 -1.936", "H 2.287 -0.486 -3.237"], "saddle 8": ["N -1.568 0.079 -0.085", "Si 0.053 0.673 -0.834", "N 0.788 -0.981 -0.366", "N -0.374 2.402 -0.188", "N -0.357 0.635 -2.487", "Si 0.632 1.099 -3.837", "F 1.627 1.244 -0.966", "O 0.566 0.068 4.354", "P 0.244 -0.261 2.917", "O 1.069 -1.405 2.325", "O -1.255 -0.413 2.617", "O 0.624 1.043 1.980", "O -1.529 -2.757 -0.635", "O -2.136 -2.861 2.003", "O 3.219 1.573 1.429", "H -2.367 0.687 -0.294", "H -1.524 -0.036 0.968", "H 1.689 -1.113 -0.835", "H 0.958 -1.144 0.673", "H -1.338 2.697 -0.380", "H -0.233 2.424 0.834", "H -1.290 0.305 -2.733", "H 1.863 0.273 -3.933", "H -0.181 0.903 -5.061", "H 1.051 2.521 -3.751", "H -1.785 -2.923 0.310", "H -1.808 -0.865 -0.442", "H 0.243 3.114 -0.593", "H -2.130 -3.288 -1.178", "H -1.782 -1.967 2.280", "H 0.172 -1.757 -0.661", "H -1.621 -3.504 2.513", "H 1.599 1.215 1.925", "H 3.831 0.854 1.653", "H 3.051 1.467 0.476"], "saddle 9": ["N -1.472 0.167 0.056", "Si 0.298 0.534 -0.596", "N 0.653 -1.351 -0.779", "N -0.004 2.430 -0.177", "N -0.296 0.708 -2.262", "Si 0.632 1.095 -3.651", "F 1.880 0.909 -1.075", "O 1.568 0.055 3.487", "P 0.705 -0.596 2.407", "O 1.189 -1.954 1.942", "O -0.791 -0.554 2.700", "O 0.929 0.436 1.112", "O -2.059 -2.617 -0.677", "O -2.209 -2.735 2.042", "O 2.707 1.756 2.029", "H -2.141 0.908 -0.168", "H -1.476 0.032 1.086", "H 1.375 -1.496 -1.489", "H 0.983 -1.782 0.106", "H -0.736 2.835 -0.768", "H -0.259 2.612 0.799", "H -1.282 0.533 -2.443", "H 1.713 0.112 -3.946", "H -0.285 1.114 -4.824", "H 1.291 2.429 -3.576", "H -2.160 -2.759 0.300", "H -1.856 -0.707 -0.341", "H 0.844 2.974 -0.362", "H -2.911 -2.860 -1.067", "H -1.654 -1.952 2.319", "H -0.172 -1.886 -1.078", "H -1.770 -3.505 2.432", "H 1.877 1.226 1.413", "H 2.443 1.211 2.861", "H 2.445 2.679 2.189"]}, "notes_on_the_results": {"doubts": ["For saddle 1: the surface is so flat that the vibrations don't confirm it as a saddle.", "By ωB97M-V, the way into intermediate 6 is within 4 kJ/mol of the highest top still to be crossed, so it's uncertain whether that minimum is reached. With it the barrier is 103 kJ/mol."]}, "run_times": ["search by a learned potential (OrbMol-v2) plus a model of solvation (35 atoms): 1,395 s on 32 vCPUs (Intel Xeon).", "convergence of saddles, with the descents to their ends, by B3LYP-D4 in C-PCM water, in PySCF, 11 runs (35 atoms): 482 to 1,844 s each on 16 vCPUs (AMD EPYC, Intel Xeon).", "relaxation of the lowest candidates by B3LYP-D4 in C-PCM water, in PySCF, 10 runs (35 atoms): 71 to 919 s each on 16 vCPUs (AMD EPYC, Intel Xeon).", "vibrations by B3LYP-D4 in C-PCM water, in PySCF, 17 runs (35 atoms): 987 to 1,731 s each on 32 vCPUs (AMD EPYC, Intel Xeon).", "def2-TZVPD single points in PySCF, in four functionals in SMD water, and in ωB97M-V also in C-PCM and a vacuum, 20 runs (35 atoms): 942 to 1,364 s each on 8 vCPUs (AMD EPYC, Intel Xeon).", "search by a learned potential (OrbMol-v2) plus a model of solvation, 4 runs (11 to 19 atoms): 122 to 689 s each on 16 vCPUs (AMD EPYC, Intel Xeon).", "relaxation of the lowest candidates by B3LYP-D4 in C-PCM water, in PySCF, 4 runs (2 to 16 atoms): 12 to 183 s each on 4 vCPUs (AMD EPYC, Intel Xeon).", "vibrations by B3LYP-D4 in C-PCM water, in PySCF, 3 runs (16 to 19 atoms): 174 to 307 s each on 16 vCPUs (AMD EPYC, Intel Xeon).", "relaxation of the lowest candidates by B3LYP-D4 in C-PCM water, in PySCF, 2 runs (19 atoms): 194 to 320 s each on 8 vCPUs (AMD EPYC, Intel Xeon).", "def2-TZVPD single points in PySCF, in four functionals in SMD water, and in ωB97M-V also in C-PCM and a vacuum, 6 runs (2 to 19 atoms): 11 to 429 s each on 4 vCPUs (AMD EPYC).", "search by a learned potential (OrbMol-v2) plus a model of solvation, 2 runs (2 to 7 atoms): 11 to 22 s each on 4 vCPUs (AMD EPYC).", "vibrations by B3LYP-D4 in C-PCM water, in PySCF, 3 runs (2 to 11 atoms): 7 to 154 s each on 4 vCPUs (AMD EPYC)."]}